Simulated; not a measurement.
{"formula": "Nb3Fe8Pt", "space_group": "P3m1", "property": "relaxed structure and formation energy", "method": {"name": "r²SCAN", "program": "dft", "known_error": "On magnetic metals in our tests, it missed measured formation enthalpies by 0.08 eV per atom and volumes by 2% on average. Its competing phases and elements may have used any of our builds. Put on one zero, their energies agreed within 0.13 meV per atom in nine of ten, but about one magnetic run in fifty ended in another state."}, "notes": ["A learned potential took the relaxation's first steps, and DFT finished it. No distortion of lower symmetry was looked for, except any that an order of spins or orbitals brings, so the crystal may be unstable against one.", "The values with spin–orbit coupling rest on a further run, with no atom moved and the spins started along c. All the others leave it out.", "The hull is built from a list of measured and predicted phases of these elements, in the same method. Most of those were relaxed by a learned potential and then loosely by DFT, which in a few left the potential's cell as it was.", "In our tests the cohesive energies of 22 transition metals missed by 0.4 eV per atom on average, and a compound carries its elements' errors in proportion.", "The states at the Fermi level are averaged over about 0.1 eV.", "A label such as Nb1 counts that element's sites, in the structure's order.", "The formation energy is relative to bcc Nb, ferromagnetic bcc Fe and fcc Pt.", "r²SCAN puts the magnetic metals Cr, Fe and Co too low in energy beside many of their compounds, so one that has been made can seem unstable, most of all where that element is among its competing phases. In our tests, the formation energies of CoSb, Co₂P, Zr₂Co, HfCo₂, FeGe, FeSi and Cr₃Si lay about 0.1 to 0.2 eV per atom above measured ones, but those of Pt's alloys with Cr or Fe (CrPt₃, FePt, FePt₃ and Fe₃Pt) lay about as far below.", "r²SCAN can give a metal moments that are too large, or that the real one lacks, and can choose the wrong order."], "structure": {"cell": {"a": 4.85, "c": 7.896}, "sites": [["Nb", "1a", 0, 0, 0], ["Nb", "1a", 0, 0, 0.3876], ["Nb", "1b", "1/3", "2/3", 0.5233], ["Fe", "1c", "2/3", "1/3", 0.4475], ["Fe", "1c", "2/3", "1/3", 0.9494], ["Fe", "3d", 0.4976, 0.5024, 0.1993], ["Fe", "3d", 0.8351, 0.1649, 0.6989], ["Pt", "1b", "1/3", "2/3", 0.8935]], "relaxed_in": "r²SCAN", "before_relaxation": {"source": "a calculated one from the Alexandria database", "space_group": "P3m1", "cell": {"a": 4.777, "c": 7.827}, "sites": [["Nb", "1a", 0, 0, 0], ["Nb", "1a", 0, 0, 0.3758], ["Nb", "1b", "1/3", "2/3", 0.5205], ["Fe", "1c", "2/3", "1/3", 0.4405], ["Fe", "1c", "2/3", "1/3", 0.9458], ["Fe", "3d", 0.4974, 0.5026, 0.1946], ["Fe", "3d", 0.8343, 0.1657, 0.6917], ["Pt", "1b", "1/3", "2/3", 0.8841]]}}, "values": {"formation_energy_eV_per_atom": -0.084, "energy_above_hull_meV_per_atom": 68, "cohesive_energy_eV_per_atom": 5.28, "band_gap_eV": 0.0, "states_at_fermi_level_per_eV_per_atom": 1.02, "unenhanced_sommerfeld_coefficient_mJ_per_K2_per_mol_of_atoms": 2.41, "density_g_per_cm3": 9.5, "volume_Å3_per_atom": 13.4, "magnetic_order": "ferrimagnetic", "kind_of_order_is_decided_in_this_method": true, "net_moment_μB_per_formula_unit": 17.51, "formation_energy_with_spin_orbit_eV_per_atom": -0.085, "band_gap_with_spin_orbit_eV": 0.0, "states_at_fermi_level_with_spin_orbit_per_eV_per_atom": 1.02, "dimensions_of_bonding": 3, "is_polar": true, "nearest_neighbours_Å": {"Fe–Fe": 2.39, "Nb–Fe": 2.75, "Fe–Pt": 2.78}, "neighbours": {"Nb1": "12 Fe (3 at 2.75, 3 at 2.83 and 6 at 2.89 Å), 3 Pt at 2.92 Å and 1 Nb at 3.06 Å", "Nb2": "12 Fe (3 at 2.82 and 9 at 2.84 Å) and 4 Nb (3 at 3.00 and 1 at 3.06 Å)", "Nb3": "12 Fe (6 at 2.79, 3 at 2.86 and 3 at 2.91 Å), 1 Pt at 2.92 Å and 3 Nb at 3.00 Å", "Fe1": "6 Fe (3 at 2.42 and 3 at 2.44 Å) and 6 Nb (3 at 2.84 and 3 at 2.86 Å) [icosahedron]", "Fe2": "6 Fe at 2.43 Å, 3 Nb at 2.83 Å and 3 Pt at 2.83 Å [icosahedron]", "Fe3": "6 Fe at 2.39 to 2.46 Å, 1 Pt at 2.78 Å and 5 Nb (2 at 2.84, 2 at 2.89 and 1 at 2.91 Å) [icosahedron]", "Fe4": "6 Fe at 2.40 to 2.45 Å, 4 Nb (1 at 2.75, 2 at 2.79 and 1 at 2.82 Å) and 2 Pt at 2.87 Å [icosahedron]", "Pt": "12 Fe (3 at 2.78, 3 at 2.83 and 6 at 2.87 Å) and 4 Nb at 2.92 Å"}, "lowest_mixture_of_other_formulas": [{"formula": "Fe", "share_of_atoms": 0.667}, {"formula": "Nb3Pt", "space_group": "Pm-3n", "share_of_atoms": 0.333, "formation_energy_eV_per_atom": -0.457, "structure_is_from": "the Materials Project"}], "energy_above_that_mixture_meV_per_atom": 68}, "notes_on_the_results": {"notes": ["Another structure of this formula, one from OQMD in space group R3m, lies 17 meV per atom below the crystal. That structure has a formation energy of −0.101 eV per atom and 13.3 Å³ per atom, and is listed with 12 atoms in its primitive cell. On its own mesh of k-points, that structure's gap is zero in r²SCAN."]}, "run_times": {"relaxation_and_ground_state": ["The learned potential PET-OMat, first guess at the structure, which DFT may not use (12 atoms): 10 s on 4 vCPUs (AMD EPYC).", "r²SCAN single point, 2 runs (12 atoms, spin-polarised): 29 s (75 k-points) and 80 s (320 k-points, light settings) on 4 vCPUs (AMD EPYC).", "r²SCAN relaxation, 4 runs (spin-polarised): from 27 s (12 atoms, 288 k-points, 7 steps) to 33 s (24 atoms, 144 k-points, 6 steps) on 16 vCPUs (AMD EPYC), summing to 2.0 min.", "r²SCAN single point, 9 runs (12 atoms, 320 k-points, light settings): from 15 s to 37 s (spin-polarised) on 4 vCPUs (AMD EPYC), summing to 4.5 min.", "r²SCAN single point, 15 runs (spin-polarised): from 13 s (12 atoms, 384 k-points, light settings) to 72 s (24 atoms, 256 k-points, light settings) on 16 vCPUs (AMD EPYC), summing to 7.3 min.", "r²SCAN single point with band energies (12 atoms, 800 k-points, bands at 190 k-points, spin-polarised): 58 s on 16 vCPUs (AMD EPYC).", "r²SCAN single point with density of states (12 atoms, 144 k-points, 1,152-point k-mesh for the density of states, spin-polarised): 31 s on 16 vCPUs (AMD EPYC).", "r²SCAN+SOC single point with density of states (12 atoms, 144 k-points, 1,152-point k-mesh for the density of states): 69 s on 16 vCPUs (AMD EPYC).", "Together these used 3.6 vCPU-hours."]}}